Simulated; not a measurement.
{"formula": "Bi2F7", "space_group": "P2_1/m", "property": "relaxed structure and formation energy", "method": {"name": "r²SCAN+rVV10", "program": "dft", "known_error": "On layered crystals in our tests, it missed measured formation enthalpies by 0.08 eV per atom and volumes by 1.9% on average; but in 131 F-rich crystals, r²SCAN+rVV10, mostly without a U, made every volume smaller than the measured one, by 6% on average. Its competing phases and elements may have used any of our builds. Put on one zero, their energies agreed within 0.13 meV per atom in nine of ten, but about one magnetic run in fifty ended in another state."}, "notes": ["The values with spin–orbit coupling rest on a further run, with no atom moved. All the others leave it out. In our tests on four compounds of Pb, formation energies lay 0.12 eV per atom below measured enthalpies on average without the coupling, and 0.03 below with it.", "The hull is built from a list of measured and predicted phases of these elements, in the same method. Most of those were relaxed by a learned potential and then loosely by DFT, which in a few left the potential's cell as it was.", "Without spin–orbit coupling, which lowers free atoms of Tl, Pb, Bi and Po, the cohesive energy is too high.", "A label such as Bi1 counts that element's sites, in the structure's order.", "The formation energy is relative to rhombohedral Bi and F₂ molecules.", "Our list of phases has no other structure of this formula, so none was compared.", "The gap of a halide in r²SCAN+rVV10 is typically 25 to 35% too narrow, by our tests."], "caution": "Some of these results are doubtful; see the notes after them.", "structure": {"cell": {"a": 4.486, "b": 10.826, "c": 10.792, "beta": 92.42}, "sites": [["Bi", "2e", 0.1141, 0.25, 0.4745], ["Bi", "2e", 0.7021, 0.25, 0.0825], ["Bi", "4f", 0.3116, 0.5626, 0.2228], ["F", "2e", 0.4278, 0.25, 0.9161], ["F", "2e", 0.394, 0.25, 0.6257], ["F", "2e", 0.8393, 0.25, 0.3239], ["F", "2e", 0.9074, 0.25, 0.7786], ["F", "4f", 0.138, 0.0009, 0.7728], ["F", "4f", 0.123, 0.6165, 0.4466], ["F", "4f", 0.2029, 0.5795, 0.0298], ["F", "4f", 0.3542, 0.1152, 0.3992], ["F", "4f", 0.337, 0.131, 0.143]], "relaxed_in": "r²SCAN+rVV10", "before_relaxation": {"source": "a guess, made by putting other elements into another crystal's structure, and relaxing or resizing it with learned potentials", "space_group": "P2_1/m", "cell": {"a": 4.548, "b": 11.232, "c": 11.297, "beta": 92.47}, "sites": [["Bi", "2e", 0.0533, 0.25, 0.4699], ["Bi", "2e", 0.6549, 0.25, 0.0652], ["Bi", "4f", 0.3222, 0.5542, 0.2305], ["F", "2e", 0.3186, 0.25, 0.9395], ["F", "2e", 0.33, 0.25, 0.6133], ["F", "2e", 0.7788, 0.25, 0.3271], ["F", "2e", 0.8005, 0.25, 0.7811], ["F", "4f", 0.1416, 0.0165, 0.775], ["F", "4f", 0.1789, 0.6218, 0.4523], ["F", "4f", 0.262, 0.5809, 0.0446], ["F", "4f", 0.2843, 0.1179, 0.3983], ["F", "4f", 0.3463, 0.1296, 0.1547]]}}, "values": {"formation_energy_eV_per_atom": -2.425, "energy_above_hull_meV_per_atom": 16, "cohesive_energy_eV_per_atom": 3.68, "band_gap_eV": 1.95, "gap_is_direct": false, "least_direct_gap_eV": 2.05, "density_g_per_cm3": 6.99, "volume_Å3_per_atom": 14.55, "magnetic_order": "none", "formation_energy_with_spin_orbit_eV_per_atom": -2.302, "band_gap_with_spin_orbit_eV": 2.03, "least_direct_gap_with_spin_orbit_eV": 2.13, "dimensions_of_bonding": 2, "is_polar": false, "nearest_neighbours_Å": {"Bi–F": 2.0}, "neighbours": {"Bi1": "6 F (1 at 2.00, 4 at 2.01 and 1 at 2.02 Å) [BiF₆ octahedron, angles 87 to 93°]", "Bi2": "6 F (5 at 2.13 to 2.26 and 1 at 2.65 Å) [4 more F at 3.17 to 3.20 Å]", "Bi3": "9 F (4 at 2.13 to 2.27 and 5 at 2.56 to 2.89 Å)", "F1 and F2": "3 Bi (1 at 2.02 to 2.13 and 2 at 2.81 to 2.89 Å)", "F3, F5, F6 and F8": "2 Bi (1 at 2.00 to 2.13 and 1 at 2.56 to 2.71 Å) (138 to 155° apart)", "F4, F7 and F9": "2 Bi at 2.13 to 2.27 Å (124 to 135° apart)"}, "shortest_distances_of_other_pairs_Å": {"Bi–Bi": 3.87}, "lowest_mixture_of_other_formulas": [{"formula": "BiF3", "space_group": "Pnma", "share_of_atoms": 0.667, "formation_energy_eV_per_atom": -2.671, "structure_is_from": "the Materials Project"}, {"formula": "BiF5", "space_group": "I4/m", "share_of_atoms": 0.333, "formation_energy_eV_per_atom": -1.98, "structure_is_from": "the Materials Project"}], "energy_above_that_mixture_meV_per_atom": 16}, "notes_on_the_results": {"notes": ["DFT reaches this structure both by itself and after a learned potential has taken the relaxation's first steps. No distortion of lower symmetry was looked for, except any that an order of spins or orbitals brings, so the crystal may be unstable against one.", "The crystal's relaxation moved far from the starting structure.", "Through its 6 F, Bi1 shares corners with 7 Bi (Bi–F–Bi 135 to 155°). Through its 6 F, Bi2 shares edges with 2 Bi, and corners with 3 Bi (Bi–F–Bi 135 to 155°). Through its 9 F, Bi3 shares a face with 1 Bi, an edge with 1 Bi, and corners with 6 Bi.", "The strongest bonds, judged by their lengths, form layers and separate BiF₆ groups, and the shortest contact between those is Bi–F at 2.65 Å.", "No moments survive from a start with parallel spins.", "The band gap is indirect, from the zone-boundary point k = (0.5, 0, 0) to Γ. The least direct gap lies at the zone-boundary point k = (0.5, 0, 0). Here k is in the reciprocal axes of the conventional cell."]}, "run_times": {"relaxation_and_ground_state": ["The learned potential PET-MAD, first guess at the structure, which DFT may not use (36 atoms): 27 s on 4 vCPUs (AMD EPYC).", "r²SCAN+rVV10 single point, 2 runs (36 atoms, 20 k-points, spin-polarised): 15 to 16 s each on 16 vCPUs (AMD EPYC).", "r²SCAN+rVV10 single point (36 atoms, 12 k-points): 26 s on 4 vCPUs (AMD EPYC).", "r²SCAN+rVV10 relaxation, 4 runs (36 atoms): from 11 s (84 k-points, 2 steps) to 26 s (20 k-points, 12 steps) on 16 vCPUs (AMD EPYC), summing to 75 s.", "r²SCAN+rVV10 single point with band energies, 2 runs (36 atoms, 20 k-points): 11 s (bands at 10 k-points) and 24 s (bands at 75 k-points) on 16 vCPUs (AMD EPYC).", "r²SCAN+rVV10+SOC single point with band energies (36 atoms, 12 k-points, bands at 11 k-points): 22 s on 16 vCPUs (AMD EPYC).", "Together these used 47 vCPU-minutes."]}}